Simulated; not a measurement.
{"formula": "Rb5Pb3Br12", "space_group": "P-62m", "property": "relaxed structure and formation energy", "method": {"name": "r²SCAN+rVV10", "program": "dft"}, "notes": ["A learned potential took the relaxation's first steps, and DFT finished it. No distortion of lower symmetry was looked for, except any that an order of spins or orbitals brings, so the crystal may be unstable against one.", "The values with spin–orbit coupling rest on a further run, with no atom moved. All the others leave it out. In our tests on four compounds of Pb, formation energies lay 0.12 eV per atom below measured enthalpies on average without the coupling, and 0.03 below with it.", "The hull is built from a list of measured and predicted phases of these elements, in the same method. Most of those were relaxed by a learned potential and then loosely by DFT, which in a few left the potential's cell as it was.", "Without spin–orbit coupling, which lowers free atoms of Tl, Pb, Bi and Po, the cohesive energy is too high.", "The states at the Fermi level are averaged over about 0.1 eV.", "A label such as Rb1 counts that element's sites, in the structure's order.", "The formation energy is relative to bcc Rb, fcc Pb and solid Br₂.", "Our list of phases has no other structure of this formula, so none was compared."], "caution": "Some of these results are doubtful; see the notes after them.", "structure": {"cell": {"a": 13.659, "c": 4.564}, "sites": [["Rb", "2c", "1/3", "2/3", 0], ["Rb", "3f", 0.2823, 0, 0], ["Pb", "3g", 0.6688, 0, 0.5], ["Br", "3f", 0.5283, 0, 0], ["Br", "3f", 0.816, 0, 0], ["Br", "6k", 0.2002, 0.4495, 0.5]], "relaxed_in": "r²SCAN+rVV10", "before_relaxation": {"source": "a guess, made by putting other elements into another crystal's structure, and relaxing or resizing it with learned potentials", "space_group": "P-62m", "cell": {"a": 13.968, "c": 4.597}, "sites": [["Rb", "2c", "1/3", "2/3", 0], ["Rb", "3f", 0.281, 0, 0], ["Pb", "3g", 0.6677, 0, 0.5], ["Br", "3f", 0.5256, 0, 0], ["Br", "3f", 0.8151, 0, 0], ["Br", "6k", 0.2013, 0.4495, 0.5]]}}, "values": {"formation_energy_eV_per_atom": -1.474, "energy_above_hull_meV_per_atom": 25, "cohesive_energy_eV_per_atom": 3.04, "band_gap_eV": 0.0, "states_at_fermi_level_per_eV_per_atom": 0.41, "unenhanced_sommerfeld_coefficient_mJ_per_K2_per_mol_of_atoms": 0.97, "density_g_per_cm3": 4.52, "volume_Å3_per_atom": 36.87, "magnetic_order": "none", "formation_energy_with_spin_orbit_eV_per_atom": -1.432, "band_gap_with_spin_orbit_eV": 0.0, "states_at_fermi_level_with_spin_orbit_per_eV_per_atom": 0.42, "dimensions_of_bonding": 3, "is_polar": false, "nearest_neighbours_Å": {"Pb–Br": 2.95, "Rb–Br": 3.36}, "neighbours": {"Rb1": "9 Br (6 at 3.45 and 3 at 3.96 Å)", "Rb2": "7 Br (1 at 3.36, 2 at 3.39 and 4 at 3.41 Å)", "Pb": "6 Br (2 at 2.95, 2 at 2.98 and 2 at 3.04 Å) [PbBr₆ octahedron, angles 81 to 100°]", "Br1": "2 Pb at 2.98 Å (100° apart) and 3 Rb (1 at 3.36 and 2 at 3.96 Å)", "Br2": "2 Pb at 3.04 Å (97° apart) and 2 Rb at 3.39 Å", "Br3": "1 Pb at 2.95 Å and 4 Rb (2 at 3.41 and 2 at 3.45 Å)"}, "lowest_mixture_of_other_formulas": [{"formula": "Rb4PbBr6", "space_group": "R-3c", "share_of_atoms": 0.471, "formation_energy_eV_per_atom": -1.75, "structure_is_from": "the Materials Project"}, {"formula": "RbPb2Br5", "space_group": "I4/mcm", "share_of_atoms": 0.429, "formation_energy_eV_per_atom": -1.324, "structure_is_from": "the Materials Project"}, {"formula": "RbBr3", "space_group": "Pnma", "share_of_atoms": 0.1, "formation_energy_eV_per_atom": -1.063, "structure_is_by_analogy": true}], "energy_above_that_mixture_meV_per_atom": 25}, "notes_on_the_results": {"notes": ["Through its 6 Br, Pb shares edges with 2 Pb. That count leaves out Rb.", "The relaxed crystal is itself among the listed phases, one built by analogy with a form of Tl₅Pb₃Br₁₂.", "No moments survive from a start with parallel spins.", "In our runs, under 1% of the halogen-rich crystals that began from a measured structure were metals without moments. So the real crystal may distort, split its valences or take moments, and have a gap, though HSE06 seldom opened one in such a metal's own structure."], "on_the_method": {"known_error": "On compounds with a large volume per atom in our tests, it missed measured formation enthalpies by 0.06 eV per atom and volumes by 1.7% on average. Its competing phases and elements may have used any of our builds. Put on one zero, their energies agreed within 0.13 meV per atom in nine of ten, but about one magnetic run in fifty ended in another state."}}, "run_times": {"relaxation_and_ground_state": ["The learned potential PET-MAD, first guess at the structure, which DFT may not use (20 atoms): 11 s on 4 vCPUs (Intel Xeon).", "r²SCAN+rVV10 single point, 2 runs (20 atoms): 41 s (20 k-points, spin-polarised) and 43 s (63 k-points, light settings) on 4 vCPUs (Intel Xeon).", "r²SCAN+rVV10 single point (20 atoms, 63 k-points, spin-polarised, light settings): 23 s on 16 vCPUs (Intel Xeon).", "r²SCAN+rVV10 relaxation, 2 runs (20 atoms): 12 s (176 k-points, 2 steps) and 21 s (72 k-points, 7 steps) on 16 vCPUs (AMD EPYC).", "r²SCAN+rVV10 single point with band energies (20 atoms, 81 k-points, bands at 64 k-points): 60 s on 16 vCPUs (Intel Xeon).", "r²SCAN+rVV10 single point with density of states (20 atoms, 63 k-points, 504-point k-mesh for the density of states): 27 s on 16 vCPUs (Intel Xeon).", "r²SCAN+rVV10+SOC single point with density of states (20 atoms, 63 k-points, 504-point k-mesh for the density of states): 72 s on 16 vCPUs (AMD EPYC).", "Together these used 64 vCPU-minutes."]}}